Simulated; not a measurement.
{"material": "amorphous SiO₂/largely crystalline HfO₂ with an oxide layer of 50% Ce and 50% Yb, at 3.6×10¹⁴ cations/cm²", "family": "thinner and thicker dipole layers between amorphous silica and largely crystalline hafnia", "design": {"dopant": "Ce", "codopant": "Yb", "share": 50, "cations": 4}, "added_cations_1e14_per_cm2": {"Ce": 1.81, "Yb": 1.81}, "method": "Learned potentials made this structure. NEP89 quenched the two films, and PET-MAD relaxed them, and then, with every mass set to 25 u, melted the middle of the stack at 5000 K, held it at 3200 K for 4.5 ps, cooled it to 1400 K in 9 ps and then to 100 K, and relaxed it. r²SCAN in VASP at 420 eV (PAW, Γ point, dipole correction) then relaxed it for up to 12 steps, towards 0.12 eV/Å. Atoms tagged 0 stayed where the potentials put them, and those tagged 2 moved as one body. A threshold shift is the vacuum step of a blank, which is the same stack with a layer of HfO₂, less this stack's. The learned potential is poor for open 4f shells, so it melted Lu in place of Yb, and only the DFT relaxation tells the two apart. There Yb is trivalent, with its 4f electrons held in the core, so their levels are left out of the gap. Our DFT code has no PAW file of Eu, Gd or Yb with 4f in the core, so VASP calculated these cells. The undoped ones are our DFT code's. The blank's layer has as many cations as this one. What HSE06 adds to the blank is taken from a blank with eight. No cell was tested for whether bonds still join the silica to the hafnia.", "check_against_measurements": "At this dose the method failed its check. With La, Al and Y, mean shifts from the blank were 0.165 V off, where predicting no shift gives 0.166, though the three came out in the measured order. From the stack with no layer, which wasn't the check's zero, they were 0.05 V off. The measured values were interpolated or scaled from other doses, and the other elements and quantities are unchecked at this one. No measured shift was compared for Ce. No measured shift was compared for Yb.", "limits": "There is no silicon channel, gate metal or fixed charge, and the layer was put at the interface by hand. The potentials have no explicit long-range electrostatics. PET-MAD's energies favour large dipoles more than r²SCAN's do, so it probably exaggerates differences between layers. The slab's free faces can set its gap. The melt's height is fixed by an assumed volume for each oxide, which the added thickness mostly repeats.", "note": "This is one small glass. Its step scatters from glass to glass by 0.6 to 1.2 V, depending on the layer, so only the mean of many is a prediction. A state's shares are of its weight inside VASP's PAW spheres, and another division would give other shares.", "zero_of_the_shifts": "The blank only adds HfO₂ to HfO₂, which should shift nothing, yet its vacuum step lies 0.21 ± 0.05 V from that of the stack with no layer, for an unknown cause. So the zero of these shifts is unsure by about that much, and those from the blank were mostly more negative than the measured ones.", "threshold_shift_of_all_cells_V": {"mean": -0.228, "standard_error": 0.074, "cells": 122, "mean_from_the_stack_with_no_layer": -0.015}, "r2SCAN": {"vacuum_step_hafnia_less_silica_eV": -1.288, "slab_gap_eV": 1.596, "highest_filled_state_shares": {"O": 0.94, "Si": 0.0, "Hf": 0.06, "Yb": 0.01, "Ce": 0.0}, "lowest_empty_state_shares": {"O": 0.01, "Si": 0.0, "Hf": 0.0, "Yb": 0.0, "Ce": 0.99}, "threshold_shift_V": -0.283, "largest_force_left_eV_per_angstrom": 0.313, "dopants": {"Ce": {"effective_coordination_number": 5.26, "oxygen_bond_angstrom": 2.269, "share_of_its_oxygens_on_Si": 0.27, "share_of_its_oxygens_on_Hf": 0.64}, "Yb": {"effective_coordination_number": 4.68, "oxygen_bond_angstrom": 2.167, "share_of_its_oxygens_on_Si": 0.45, "share_of_its_oxygens_on_Hf": 0.64}}, "Si_O_Si_bridges": 45, "oxygens_on_one_Si": 6, "O_O_bonds": 0}, "structure_from_the_learned_potentials": {"cell_angstrom": [10.5, 10.5, 28.0], "elements": "O O O O O Si Si O O O O O O O Si O O Si O O O Si Si Si Si O O Si O O O Si O Si O O O O O O O Si O O O Si O Si O O Si Si O O Si O Si O O Si Si O O O Si O Si O O Si O Si Hf Hf Hf Hf Hf O O O O Hf O O Hf O Hf Hf Hf O O O O Hf O Hf O O O O O O O O O O O O O O O Hf Hf O Hf O Hf O O O Hf O Hf O O O O Hf O Hf O Hf Hf Hf O O O O O O O O O Hf O Yb O Ce O O O O Ce O Yb", "tags": "11101111001111100001111010001011000001101101100001000001001011000110000121212121212221212211122211122221221121121221221211112211111121221221221111111111111", "positions_angstrom": [[2.582, 5.564, 12.191], [2.302, 7.801, 10.56], [2.222, 4.453, 9.997], [6.349, 4.383, 5.801], [6.942, 8.999, 9.304], [3.11, 7.11, 11.8], [1.888, 4.233, 11.542], [4.651, 7.161, 11.333], [3.03, 7.819, 6.153], [0.044, 4.913, 8.531], [10.407, 0.127, 10.208], [8.1, 3.608, 12.129], [8.227, 10.12, 11.479], [6.216, 5.186, 11.586], [2.098, 7.788, 14.453], [4.617, 9.996, 6.322], [5.6, 1.878, 5.807], [1.66, 4.864, 8.588], [2.139, 3.711, 7.555], [1.274, 4.707, 16.889], [7.289, 7.632, 11.493], [6.521, 3.613, 11.69], [2.476, 9.019, 9.486], [7.954, 4.515, 6.065], [6.114, 6.622, 10.949], [3.749, 8.804, 8.502], [10.024, 2.492, 7.487], [2.183, 3.877, 5.934], [6.358, 2.917, 10.188], [4.959, 3.397, 7.88], [10.349, 10.019, 13.098], [9.51, 3.2, 11.509], [3.728, 3.622, 5.505], [8.817, 10.15, 6.201], [9.662, 0.844, 5.47], [1.021, 2.878, 5.339], [1.15, 9.013, 8.5], [3.797, 0.674, 12.443], [6.337, 6.484, 9.342], [2.187, 6.271, 7.992], [0.28, 4.196, 11.873], [3.211, 1.211, 11.079], [5.723, 0.973, 8.28], [9.372, 8.395, 9.86], [2.566, 10.454, 10.268], [6.803, 7.678, 8.352], [1.872, 5.429, 5.526], [10.202, 9.527, 8.984], [5.679, 7.827, 7.183], [3.603, 8.268, 17.172], [5.149, 3.364, 6.253], [10.038, 2.383, 5.859], [9.385, 9.998, 7.702], [8.171, 4.303, 7.681], [5.798, 0.552, 6.698], [3.982, 2.021, 9.931], [9.48, 3.697, 8.429], [8.848, 3.365, 5.319], [9.87, 1.75, 12.147], [4.233, 8.568, 6.988], [7.953, 8.804, 10.58], [9.307, 3.108, 9.908], [7.244, 10.468, 6.318], [8.555, 5.945, 5.549], [9.135, 7.288, 6.268], [2.487, 2.716, 11.892], [5.309, 2.342, 9.079], [8.223, 7.359, 7.627], [0.26, 7.228, 6.446], [1.817, 6.752, 6.481], [8.934, 8.699, 5.466], [9.768, 0.156, 11.737], [0.949, 1.272, 22.245], [5.196, 4.792, 18.548], [3.543, 3.022, 21.16], [10.474, 8.056, 18.52], [8.791, 6.522, 21.137], [3.807, 2.947, 18.947], [2.427, 4.771, 20.864], [6.575, 8.334, 16.92], [7.672, 4.773, 20.852], [2.568, 2.982, 17.079], [4.914, 3.026, 22.633], [7.356, 10.016, 22.67], [6.208, 1.271, 22.256], [9.001, 10.2, 18.954], [3.544, 6.524, 21.157], [7.753, 3.085, 17.475], [8.789, 10.022, 21.136], [2.1, 3.02, 22.681], [9.187, 4.722, 17.052], [9.192, 1.579, 17.013], [1.172, 6.408, 18.917], [6.208, 4.772, 22.253], [10.158, 3.022, 22.612], [0.953, 4.77, 22.247], [8.728, 6.582, 15.267], [0.678, 7.34, 16.7], [6.268, 10.047, 18.744], [4.953, 1.278, 20.674], [4.954, 8.272, 20.673], [7.357, 6.522, 22.668], [2.099, 6.522, 22.674], [3.751, 10.109, 18.965], [7.673, 8.272, 20.849], [10.2, 1.276, 20.655], [6.335, 3.053, 18.894], [9.064, 3.056, 19.056], [10.201, 8.276, 20.657], [3.802, 4.704, 17.083], [1.108, 2.943, 18.647], [6.21, 8.27, 22.252], [7.776, 6.571, 17.227], [7.356, 3.023, 22.67], [0.952, 8.273, 22.244], [3.843, 6.486, 19.003], [3.542, 10.025, 21.156], [4.912, 10.025, 22.628], [2.742, 6.558, 15.266], [2.098, 10.023, 22.677], [2.602, 10.059, 17.125], [9.036, 6.488, 18.938], [5.156, 1.297, 18.532], [8.734, 10.289, 15.342], [10.159, 6.523, 22.611], [4.913, 6.524, 22.633], [3.831, 1.211, 16.902], [5.172, 8.289, 18.512], [9.809, 3.246, 14.681], [0.014, 4.702, 18.598], [6.641, 1.394, 16.996], [2.574, 6.4, 17.284], [8.79, 3.023, 21.137], [10.475, 1.221, 18.513], [2.425, 1.274, 20.862], [10.201, 4.77, 20.659], [2.962, 8.034, 13.102], [2.428, 8.276, 20.863], [4.951, 4.777, 20.674], [6.662, 4.772, 16.991], [10.157, 10.028, 22.61], [7.672, 1.272, 20.858], [9.016, 8.398, 17.156], [7.757, 10.097, 17.278], [0.631, 7.175, 13.968], [9.811, 8.454, 15.075], [1.831, 9.227, 15.263], [10.264, 1.294, 14.88], [1.055, 9.815, 18.426], [2.435, 2.901, 15.066], [5.573, 3.038, 12.823], [6.313, 6.564, 18.715], [10.471, 5.288, 15.151], [1.231, 1.182, 16.767], [3.876, 2.309, 13.695]]}, "structure_after_r2SCAN": {"cell_angstrom": [10.5, 10.5, 28.0], "elements": "O O O O O Si Si O O O O O O O Si O O Si O O O Si Si Si Si O O Si O O O Si O Si O O O O O O O Si O O O Si O Si O O Si Si O O Si O Si O O Si Si O O O Si O Si O O Si O Si Hf Hf Hf Hf Hf O O O O Hf O O Hf O Hf Hf Hf O O O O Hf O Hf O O O O O O O O O O O O O O O Hf Hf O Hf O Hf O O O Hf O Hf O O O O Hf O Hf O Hf Hf Hf O O O O O O O O O Hf O Yb O Ce O O O O Ce O Yb", "tags": "11101111001111100001111010001011000001101101100001000001001011000110000121212121212221212211122211122221221121121221221211112211111121221221221111111111111", "positions_angstrom": [[2.642, 5.5, 12.123], [2.281, 7.702, 10.457], [2.226, 4.4, 9.973], [6.349, 4.383, 5.801], [6.932, 8.973, 9.329], [3.15, 7.033, 11.661], [1.933, 4.144, 11.518], [4.672, 7.148, 11.169], [3.03, 7.819, 6.153], [0.044, 4.913, 8.531], [10.368, 0.177, 10.147], [8.091, 3.702, 12.092], [8.206, 10.073, 11.485], [6.093, 5.131, 11.604], [2.043, 7.796, 14.136], [4.617, 9.996, 6.322], [5.6, 1.878, 5.807], [1.66, 4.864, 8.588], [2.139, 3.711, 7.555], [1.201, 4.662, 16.499], [7.316, 7.542, 11.473], [6.492, 3.575, 11.71], [2.475, 9.003, 9.487], [7.954, 4.515, 6.065], [6.131, 6.544, 10.903], [3.749, 8.804, 8.502], [10.024, 2.492, 7.487], [2.183, 3.877, 5.934], [6.334, 2.882, 10.211], [4.959, 3.397, 7.88], [10.404, 10.026, 12.958], [9.495, 3.234, 11.498], [3.728, 3.622, 5.505], [8.817, 10.15, 6.201], [9.662, 0.844, 5.47], [1.021, 2.878, 5.339], [1.15, 9.013, 8.5], [3.895, 0.654, 12.445], [6.406, 6.427, 9.306], [2.187, 6.271, 7.992], [0.305, 4.186, 11.87], [3.205, 1.198, 11.114], [5.723, 0.973, 8.28], [9.391, 8.393, 9.879], [2.551, 10.391, 10.353], [6.803, 7.678, 8.352], [1.872, 5.429, 5.526], [10.202, 9.527, 8.984], [5.679, 7.827, 7.183], [3.512, 8.224, 16.786], [5.149, 3.364, 6.253], [10.038, 2.383, 5.859], [9.385, 9.998, 7.702], [8.171, 4.303, 7.681], [5.798, 0.552, 6.698], [3.967, 1.957, 9.915], [9.48, 3.697, 8.429], [8.848, 3.365, 5.319], [9.771, 1.745, 12.1], [4.233, 8.568, 6.988], [7.954, 8.748, 10.586], [9.312, 3.104, 9.905], [7.244, 10.468, 6.318], [8.555, 5.945, 5.549], [9.135, 7.288, 6.268], [2.411, 2.586, 11.814], [5.289, 2.328, 9.084], [8.223, 7.359, 7.627], [0.26, 7.228, 6.446], [1.817, 6.752, 6.481], [8.934, 8.699, 5.466], [9.73, 0.165, 11.649], [0.858, 1.241, 21.77], [5.148, 4.765, 18.084], [3.453, 2.991, 20.685], [10.394, 8.0, 18.084], [8.701, 6.491, 20.662], [3.713, 2.856, 18.472], [2.336, 4.74, 20.39], [6.474, 8.283, 16.448], [7.581, 4.742, 20.378], [2.44, 2.985, 16.756], [4.824, 2.995, 22.159], [7.266, 9.986, 22.195], [6.118, 1.24, 21.782], [8.888, 10.237, 18.464], [3.454, 6.493, 20.683], [7.706, 3.074, 16.987], [8.699, 9.991, 20.661], [2.01, 2.989, 22.206], [9.091, 4.746, 16.598], [9.289, 1.774, 16.52], [1.092, 6.378, 18.498], [6.118, 4.741, 21.779], [10.068, 2.991, 22.137], [0.862, 4.739, 21.772], [8.691, 6.599, 14.82], [0.573, 7.272, 16.27], [6.15, 9.997, 18.28], [4.863, 1.247, 20.2], [4.863, 8.241, 20.198], [7.267, 6.491, 22.193], [2.009, 6.492, 22.199], [3.655, 10.155, 18.496], [7.582, 8.24, 20.374], [10.11, 1.244, 20.18], [6.248, 3.019, 18.392], [8.949, 3.049, 18.601], [10.111, 8.245, 20.182], [3.724, 4.656, 16.659], [1.004, 2.938, 18.285], [6.12, 8.239, 21.777], [7.724, 6.512, 16.749], [7.266, 2.992, 22.195], [0.862, 8.242, 21.77], [3.789, 6.44, 18.556], [3.451, 9.994, 20.682], [4.822, 9.994, 22.154], [2.624, 6.507, 14.91], [2.007, 9.992, 22.203], [2.556, 10.036, 16.754], [8.955, 6.437, 18.49], [5.121, 1.271, 18.058], [8.748, 10.319, 15.074], [10.069, 6.492, 22.136], [4.822, 6.493, 22.158], [3.868, 1.194, 16.298], [5.108, 8.22, 18.058], [9.768, 3.311, 14.328], [-0.103, 4.687, 18.153], [6.66, 1.339, 16.556], [2.488, 6.347, 16.894], [8.699, 2.992, 20.662], [10.385, 1.202, 18.09], [2.335, 1.244, 20.387], [10.11, 4.74, 20.184], [3.035, 8.054, 12.903], [2.337, 8.245, 20.389], [4.861, 4.746, 20.199], [6.581, 4.734, 16.515], [10.066, 9.997, 22.136], [7.582, 1.241, 20.384], [8.909, 8.328, 16.76], [7.644, 9.98, 16.826], [0.599, 7.244, 13.542], [9.774, 8.487, 14.693], [1.757, 9.217, 14.961], [10.38, 1.379, 14.574], [0.949, 9.747, 17.968], [2.246, 2.766, 14.707], [5.639, 2.914, 12.886], [6.253, 6.522, 18.233], [10.437, 5.314, 14.686], [1.259, 1.166, 16.487], [4.087, 2.032, 13.946]]}, "run_times": ["melt and quench of 2 cells with the learned potential PET-MAD, 64 runs (155 atoms): 1,972 to 4,486 s each on 4 vCPUs (AMD EPYC, Intel Xeon).", "r²SCAN relaxation in VASP, 128 runs (155 atoms): 1,279 to 12,850 s each on 16 vCPUs (AMD EPYC, Intel Xeon).", "HSE06 single point in VASP, 4 runs (155 atoms): 1,274 to 2,523 s each on 16 vCPUs (AMD EPYC, Intel Xeon)."]}